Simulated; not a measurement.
{"series": "Guests making the same hops into vacancies of amorphous TaC, in which only the guest changes", "guest": "Zn", "host": "amorphous TaC", "what": "One Zn atom on a site of Ta, hopping into a vacancy of that site's element beside it. A real glass needn't diffuse by vacancies, which can close up, above all when it's warm.", "method": "Plane-wave PAW DFT in our DFT code, in neutral cells at the host's own lattice, with a Gaussian smearing of 0.1 eV and no vibrational terms. r²SCAN relaxed the atoms to about 0.025 eV/Å, and ran climbing-image elastic bands to 0.06, at the one k-point (¼, ¼, ¼) and without the program's default test that a top has only one unstable direction. Its energies are single points with a search for lower electronic states, on a shifted 2×2×2 mesh, with a smooth cutoff centred on 510 eV, and are extrapolated to no smearing. PBEsol and RPBE have the same structures, scaled to the host's volume in that functional, with no relaxation or search of their own, so a very low barrier can come out negative. They start from r²SCAN's state, or for a foreign guest from V to Ni afresh, with a moment on it.", "search": "The learned potential PET-MAD-S 1.6 tried 24 random vacancies, each with up to three of its nearest like atoms. 20 stayed open at both ends of a hop with a barrier, and each took its easiest such hop. r²SCAN ran 12 of them for the host's own atom, and these are among those that it confirmed. So they aren't a fair sample of all its sites, and probably favour that atom over a guest. A guest starts from that atom's band. The potential also relaxed three bowed paths for it, and r²SCAN ran the lowest that went another way, if that was about as low. Other neighbours' hops, and the vacancy's way back round the guest, weren't tried.", "definitions": "The substitution energy is that of exchanging a host atom for the guest, with both elements as reservoirs. It and the binding count from any lower state to which the host relaxed once its atom was put back (host_settled_by_eV). A vacancy's formation energy is against its own element too. The binding is positive where the guest makes the vacancy cheaper to form. The barrier is the path's top over its start. The activation over the host's own atom is the guest's barrier, less that atom's on the same hop and less the binding. An element's reference is its crystal, relaxed in each functional: hexagonal close-packed Zn; body-centred cubic Ta. A rate is (kT/h) exp(−barrier/kT), with that prefactor assumed, for a guest that is already at the start. It ignores the hop back, and so is no rate of diffusion. Neighbours lie within 0.45 Å of the sum of the two covalent radii. Charges and volumes are Bader's, and are null where the program warned of unstable basins at or beside the guest, and for Be, whose charges proved erratic. Moments are Hirshfeld's, and in a host that is otherwise no magnet a small one on the cell alone may be an artefact. atoms_near lists those within 3.6 Å of the guest, by their x, y and z from it in Å. band is at the one k-point, and gives each image's distance of the guest from its start in Å, and its energy in eV. Of the other bands, an unfinished one was usually stopped as too high, so its top is no saddle, and one to no well ends under 0.05 eV below its top. band's_warnings are the program's own codes. estimated_change_at_a_relaxed_volume_eV comes from the pressures and the bulk modulus, and isn't included in any value.", "lab_check": "This sort of host hasn't been checked. In metallic glasses, changes between guests in the main method's mean activation over the host's own atom missed those in measured activation energies of diffusion by 105% of their size.", "known_errors": "Sites differ, and one guest's barriers in one host scatter by a median 60% of their mean. A missed path leaves a barrier too high. Twice as many bowed paths from another seed moved 48 barriers by a mean of 0.000 eV (0.0% of their mean size). Going from the one k-point to the mesh moved 1309 barriers of voids and vacancies by a mean of 0.05 eV (5% of their mean size), and a 3×3×3 mesh then moved 16 voids' barriers by a mean of 0.02 eV (1% of their mean size). VASP's r²SCAN, on the same structures, differed from 23 barriers by a mean of 0.005 eV (0.5% of their mean size). The test of a top's order left 13 voids' barriers unchanged, 12 of them in metallic glasses. Three more, in trial cells of nitrides, gave no comparison, as the repeat found a lower start. No larger cell was tried.", "the_host": {"cells": "3 periodic cells with no surface, chosen from four or five for a low energy and no strong Bragg peak, though so small a cell can be partly ordered or demixed. Learned potentials quenched them from the melt (NEP89, under 1 GPa, at about 800 K/ps; PET-MAD-S 1.6 at about 400 K/ps). The learned PET-MAD-S 1.6 annealed each briefly and kept whichever of 440 or more local disturbances, swaps of unlike atoms among them, lowered it, and r²SCAN relaxed it to about zero stress. Such a glass can still settle further, and a deposited film can be more porous, less pure or crystalline.", "atoms_in_a_cell": {"C": 56, "Ta": 56}, "in_r²SCAN_without_spin": {"density_g_cm3": 13.17, "one_cell's_rough_bulk_modulus_GPa": 240, "states_at_the_Fermi_level_per_eV_and_atom": 0.29, "mean_Bader_charges_e": {"C": -1.66, "Ta": 1.66}}}, "over_the_hops": {"on_Ta_sites": {"substitution_energy_eV": {"count": 4, "mean": {"r²SCAN": 2.71, "PBEsol": 2.87, "RPBE": 2.61}, "r²SCAN's_range": [2.43, 3.25], "r²SCAN's_standard_error": 0.19, "methods'_agreement_beyond_0.05_eV": {"on_each_member's_sign": {"agree": 4, "disagree": 0}, "on_each_pair's_order": {"agree": 5, "disagree": 0, "too_close_to_tell": 1}}}, "binding_to_the_vacancy_eV": null, "barrier_eV": {"count": 1, "mean": {"r²SCAN": 1.08, "PBEsol": 1.19, "RPBE": 1.05}, "methods'_agreement_beyond_0.05_eV": {"on_each_member's_sign": {"agree": 1, "disagree": 0}}}, "activation_over_the_host's_own_atom_eV": null}}, "hops": [{"hop": 1, "cell": 1, "between_sites_of": "Ta", "no_barrier": "From both sites the guest relaxed to within 1 Å of one place, so it makes no hop between them.", "no_binding": "The guest's places with and without the vacancy are 1.4 Å apart, so the difference between two sites might count as binding.", "doubts": ["At the start, the guest lies over 1 Å from its place in the hop of the host's own atom."], "substitution_energy_eV": {"r²SCAN": 2.48, "PBEsol": 2.67, "RPBE": 2.4}, "barrier_of_the_host's_own_atom_eV": {"r²SCAN": 0.95, "PBEsol": 1.05, "RPBE": 0.99}, "in_r²SCAN": {"with_no_vacancy": {"distance_from_the_site_Å": 0.4, "neighbours": {"C": {"count": 3, "shortest_Å": 2.15, "mean_Å": 2.22}, "Ta": {"count": 7, "shortest_Å": 2.82, "mean_Å": 3.03}}, "charge_e": 0.58, "volume_Å³": 12.5, "moment_μB": 0.0}, "at_the_start": {"neighbours": {"C": {"count": 3, "shortest_Å": 1.99, "mean_Å": 2.16}, "Ta": {"count": 5, "shortest_Å": 3.01, "mean_Å": 3.15}}, "charge_e": 0.82, "volume_Å³": 13.3, "moment_μB": 0.0, "atoms_near": "C -0.40 -0.17 1.95; C -0.84 -1.58 -1.16; C 1.61 1.66 -0.53; C -1.73 1.28 -1.36; Ta -0.91 -0.16 -2.86; Ta -0.15 2.66 -1.49; C -2.71 0.35 -1.62; Ta 0.77 -2.49 -1.84; Ta 1.03 2.82 1.17; Ta 2.18 0.64 -2.35; C -1.13 2.79 1.71; C 2.37 -1.31 2.20; Ta -1.54 -3.20 0.03; Ta -0.43 1.47 3.21; C -0.97 3.40 0.44"}}}, {"hop": 2, "cell": 2, "between_sites_of": "Ta", "no_binding": "The guest's places with and without the vacancy are 2.4 Å apart, so the difference between two sites would count as binding.", "doubts": ["At the start, the guest lies over 1 Å from its place in the hop of the host's own atom."], "barrier_eV": {"r²SCAN": 1.08, "PBEsol": 1.19, "RPBE": 1.05}, "end_over_start_eV": {"r²SCAN": 0.06, "PBEsol": 0.41, "RPBE": 0.03}, "substitution_energy_eV": {"r²SCAN": 2.43, "PBEsol": 2.61, "RPBE": 2.44}, "barrier_of_the_host's_own_atom_eV": {"r²SCAN": 1.48, "PBEsol": 1.48, "RPBE": 1.42}, "vacancy's_formation_energy_with_no_guest_eV": {"r²SCAN": 2.58, "PBEsol": 2.63, "RPBE": 2.32}, "log10_of_the_hop's_rate_per_s": {"100 °C": {"r²SCAN": -1.7, "PBEsol": -3.2, "RPBE": -1.2, "spread": 2.0}, "400 °C": {"r²SCAN": 5.1, "PBEsol": 4.2, "RPBE": 5.3, "spread": 1.1}}, "in_r²SCAN": {"with_no_vacancy": {"distance_from_the_site_Å": 0.2, "neighbours": {"C": {"count": 4, "shortest_Å": 2.13, "mean_Å": 2.2}, "Ta": {"count": 7, "shortest_Å": 2.74, "mean_Å": 2.98}}, "charge_e": 0.79, "volume_Å³": 10.6, "moment_μB": 0.0}, "at_the_start": {"neighbours": {"C": {"count": 4, "shortest_Å": 2.04, "mean_Å": 2.1}, "Ta": {"count": 6, "shortest_Å": 2.67, "mean_Å": 2.95}}, "charge_e": 0.79, "volume_Å³": 10.8, "moment_μB": 0.0, "atoms_near": "C -1.46 -1.42 -0.16; C 1.57 -1.18 0.63; C 0.22 1.52 -1.49; C 0.14 1.46 1.60; Ta 0.28 -2.65 -0.03; C 0.00 0.54 2.66; Ta 1.76 2.07 -0.05; Ta -1.18 2.53 -0.15; Ta -2.91 0.02 -0.01; Ta -1.36 0.99 -2.81; Ta -1.65 -1.82 -2.29; C 3.27 0.75 -0.63; C 0.40 -2.68 -2.10; Ta -1.95 1.58 2.53"}, "at_the_top": {"neighbours": {"C": {"count": 4, "shortest_Å": 2.01, "mean_Å": 2.08}, "Ta": {"count": 6, "shortest_Å": 2.73, "mean_Å": 2.93}}, "charge_e": 0.77, "volume_Å³": 10.7, "moment_μB": 0.0, "atoms_near": "C 1.70 -1.07 -0.09; C -1.28 -1.33 -0.90; C 0.05 0.43 2.02; C 0.52 2.00 0.73; Ta 0.44 -2.57 -0.80; C 0.34 1.57 -2.29; Ta -2.70 0.11 -0.75; Ta -1.65 1.54 1.76; Ta 1.94 1.92 -0.97; Ta -0.89 2.65 -0.86; Ta 2.30 -1.54 1.87"}, "moving_most_across_the_top": "C, 2.2 Å from the guest", "at_the_end": {"neighbours": {"C": {"count": 3, "shortest_Å": 2.01, "mean_Å": 2.1}, "Ta": {"count": 6, "shortest_Å": 2.83, "mean_Å": 2.99}}, "charge_e": 0.68, "volume_Å³": 12.5, "moment_μB": 0.0}, "jump_Å": 1.19, "neighbours_left_behind": 4, "other_atoms_that_moved_over_1_Å": ["C 1.6", "C 1.3"], "band": [[0.0, 0.0], [0.2, 0.06], [0.7, 0.15], [0.8, 1.11], [0.8, 0.75], [0.8, 0.56], [0.9, 0.28], [1.0, 0.19], [1.2, 0.1]], "other_bands'_tops_eV": ["1.11"], "moved_with_spin": false, "rise_in_the_cell's_pressure_from_start_to_top_GPa": 0.77, "estimated_change_at_a_relaxed_volume_eV": {"barrier": 0.03}}, "notes_on_the_results": {"doubts": ["At the end, a host atom lies over 1 Å from its place in the hop of the host's own atom."]}}, {"hop": 3, "cell": 2, "between_sites_of": "Ta", "no_barrier": "The guest hardly rests at its start, as its path rises by under 0.05 eV, on the band or in the single points.", "no_binding": "The pair falls from its start with hardly any barrier, so that is no resting place.", "doubts": ["At the start, the guest lies over 1 Å from its place in the hop of the host's own atom."], "substitution_energy_eV": {"r²SCAN": 3.25, "PBEsol": 3.2, "RPBE": 3.04}, "barrier_of_the_host's_own_atom_eV": {"r²SCAN": 1.49, "PBEsol": 1.47, "RPBE": 1.4}, "vacancy's_formation_energy_with_no_guest_eV": {"PBEsol": 3.8, "RPBE": 3.34}, "in_r²SCAN": {"with_no_vacancy": {"distance_from_the_site_Å": 0.5, "neighbours": {"C": {"count": 3, "shortest_Å": 2.06, "mean_Å": 2.13}, "Ta": {"count": 6, "shortest_Å": 2.72, "mean_Å": 3.01}}, "charge_e": 0.78, "volume_Å³": 11.3, "moment_μB": 0.0}, "at_the_start": {"neighbours": {"C": {"count": 2, "shortest_Å": 1.94, "mean_Å": 1.99}, "Ta": {"count": 3, "shortest_Å": 2.86, "mean_Å": 2.97}}, "charge_e": 0.89, "volume_Å³": 13.0, "moment_μB": 0.0, "atoms_near": "C 0.81 -1.51 0.91; C -1.17 1.32 -1.04; C -1.51 -1.96 -0.97; C 2.11 1.58 -0.73; Ta 0.34 2.72 -0.81; Ta -2.67 -0.24 -1.30; C -1.98 -1.12 2.01; Ta 0.20 -3.05 -0.22; C 0.71 1.37 2.83; C -2.09 1.67 1.81; C 0.72 -0.47 -3.30; Ta -0.80 1.00 -3.25; Ta 2.12 0.95 -2.69; Ta -0.68 -2.01 -2.86"}}}, {"hop": 4, "cell": 3, "between_sites_of": "Ta", "no_barrier": "From both sites the guest relaxed to within 1 Å of one place, so it makes no hop between them.", "no_binding": "The guest's places with and without the vacancy are 1.1 Å apart, so the difference between two sites might count as binding.", "doubts": ["At the start, the guest lies over 1 Å from its place in the hop of the host's own atom."], "substitution_energy_eV": {"r²SCAN": 2.67, "PBEsol": 2.99, "RPBE": 2.56}, "barrier_of_the_host's_own_atom_eV": {"r²SCAN": 1.77, "PBEsol": 1.96, "RPBE": 1.72}, "vacancy's_formation_energy_with_no_guest_eV": {"r²SCAN": 3.44, "PBEsol": 4.07, "RPBE": 3.24}, "in_r²SCAN": {"with_no_vacancy": {"distance_from_the_site_Å": 0.6, "neighbours": {"C": {"count": 2, "shortest_Å": 2.2, "mean_Å": 2.3}, "Ta": {"count": 7, "shortest_Å": 2.74, "mean_Å": 3.05}}, "charge_e": 0.31, "volume_Å³": 14.3, "moment_μB": 0.0}, "at_the_start": {"neighbours": {"C": {"count": 2, "shortest_Å": 2.01, "mean_Å": 2.06}, "Ta": {"count": 5, "shortest_Å": 2.86, "mean_Å": 2.99}}, "charge_e": 0.54, "volume_Å³": 15.2, "moment_μB": 0.0, "atoms_near": "C -1.63 0.78 0.88; C 0.67 -0.50 -1.94; C 0.44 -2.72 0.43; Ta 1.48 -1.43 1.98; Ta 1.81 -2.04 -1.01; Ta -1.28 -0.19 2.67; Ta -0.64 0.77 -2.92; Ta -2.39 1.90 -0.72; C 1.42 2.48 -1.87; C -2.64 0.41 -2.15; Ta 2.42 0.72 -2.38; C 2.27 2.34 1.20"}}}], "run_times": ["r²SCAN relaxations and elastic bands in our DFT code, for a hop into a vacancy, 4 runs (111 atoms): 25 to 54 s each on one H200.", "searches for lower electronic states, and single points in r²SCAN, PBEsol and RPBE, in our DFT code, 6 runs (111 to 112 atoms): 33 to 118 s each on one H200.", "a search for paths on the learned potential PET-MAD-S 1.6, 4 runs (111 atoms): 64 to 793 s each on 4 vCPUs (AMD EPYC).", "r²SCAN relaxations and elastic bands in our DFT code, for a hop into a vacancy, 4 runs (111 atoms): 22 to 136 s each on one H100.", "searches for lower electronic states, and single points in r²SCAN, PBEsol and RPBE, in our DFT code, 9 runs (111 to 112 atoms): 33 to 107 s each on one H100.", "r²SCAN relaxations in our DFT code, of a guest on the host's site, 4 runs (112 atoms): 226 to 844 s each on 8 vCPUs (AMD EPYC, Intel Xeon).", "r²SCAN relaxation of an element's crystal in our DFT code, 2 runs (1 to 2 atoms): 9 to 11 s each on 8 vCPUs (AMD EPYC).", "PBEsol relaxation of an element's crystal in our DFT code, 2 runs (1 to 2 atoms): 6 to 8 s each on 8 vCPUs (AMD EPYC).", "RPBE relaxation of an element's crystal in our DFT code, 2 runs (1 to 2 atoms): 7 to 9 s each on 8 vCPUs (AMD EPYC)."]}